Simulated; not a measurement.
{"formula": "Y4ScSe7", "space_group": "Cm", "property": "electric field gradients and quadrupole couplings", "method": {"name": "r²SCAN+rVV10", "program": "dft", "known_error": "In our tests on 74 crystals, 83 quadrupole couplings of various elements lay typically 10% from the measured ones, and within 25% four times in five, though small ones can be far off."}, "notes": ["The gradients are for atoms at rest. Vzz is the tensor's principal value of largest size. A coupling is the size of eQVzz/h, for the isotope's tabulated quadrupole moment Q (Stone, IAEA, INDC(NDS)-0833, 2021). A site's number counts its element's sites in the structure's order."], "caution": "Some of these results are doubtful; see the notes after them.", "structure": {"cell": {"a": 13.113, "b": 3.918, "c": 12, "beta": 104.72}, "sites": [["Y", "2a", 0, 0, 0], ["Y", "2a", 0.1138, 0, 0.4315], ["Y", "2a", 0.3021, 0, 0.1941], ["Y", "2a", 0.6988, 0, 0.8062], ["Sc", "2a", 0.8895, 0, 0.5794], ["Se", "2a", 0.0356, 0, 0.7804], ["Se", "2a", 0.269, 0, 0.6491], ["Se", "2a", 0.3388, 0, 0.9502], ["Se", "2a", 0.4975, 0, 0.5093], ["Se", "2a", 0.6605, 0, 0.0536], ["Se", "2a", 0.7465, 0, 0.3621], ["Se", "2a", 0.964, 0, 0.2192]], "relaxed_in": "r²SCAN+rVV10", "starting_structure": "a calculated one from the Alexandria database"}, "values": {"sites": {"Y1": {"Vzz_1e21_V_per_m2": -2.14, "asymmetry": 0.15}, "Y2": {"Vzz_1e21_V_per_m2": -0.76, "asymmetry": 0.13}, "Y3": {"Vzz_1e21_V_per_m2": 4.98, "asymmetry": 0.89}, "Y4": {"Vzz_1e21_V_per_m2": 5.68, "asymmetry": 0.71}, "Sc": {"Vzz_1e21_V_per_m2": 0.56, "asymmetry": 0.41, "Vzz_axis": "towards a neighbouring Se", "isotope": "45Sc", "quadrupole_coupling_size_MHz": 2.98, "highest_NQR_line_MHz": 0.628}, "Se1": {"Vzz_1e21_V_per_m2": 4.94, "asymmetry": 0.49}, "Se2": {"Vzz_1e21_V_per_m2": -6.37, "asymmetry": 0.19}, "Se3": {"Vzz_1e21_V_per_m2": -3.26, "asymmetry": 0.27}, "Se4": {"Vzz_1e21_V_per_m2": -3.03, "asymmetry": 0.02}, "Se5": {"Vzz_1e21_V_per_m2": -2.95, "asymmetry": 0.41}, "Se6": {"Vzz_1e21_V_per_m2": -4.08, "asymmetry": 0.54}, "Se7": {"Vzz_1e21_V_per_m2": 4.14, "asymmetry": 0.86}}}, "ground_state": {"method": "r²SCAN+rVV10", "program": "dft", "energy_above_hull_meV_per_atom": 7, "magnetic_order": "none"}, "notes_on_the_results": {"notes": ["At Y1, Y2, Y3, Y4, Se1, Se2, Se3, Se4, Se5, Se6 and Se7, a coarser mesh of k-points may change the gradient by up to a quarter, or by 0.04 × 10²¹ V/m² where it is small.", "Where the asymmetry is near 1, Vzz's sign and axis say little.", "The remaining notes are on the crystal's structure and ground state.", "The ground state's Fermi level lies about 1.0 eV above a gap of about 0.8 eV, with 1 electron between them for every 12 atoms."]}, "run_times": {"this_property": ["r²SCAN+rVV10 single point with electric field gradients, 2 runs (12 atoms): 32 s (400 k-points) and 54 s (750 k-points) on 16 vCPUs (AMD EPYC)."]}}